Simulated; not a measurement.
{"property": "core-level binding energies and their shifts (XPS)", "surface": "bare NiSi(010), in the setting Pnma, whose b is the shortest axis", "species": "InCl3 (indium trichloride), after a reaction on the surface. It is split into In (bonded to the surface's Ni) and 3 × Cl (bonded to the surface's Si). Within the adsorbate 3 In–Cl bonds opened.", "structure_from": "r²SCAN+rVV10 in our DFT code relaxed it, after a search with a learned potential. That search was for the whole adsorbate and met this product on the way, so other products may lie lower, and the barrier to it wasn't calculated. In that functional it lies at -4.04 eV from the clean slab and the free adsorbate.", "series": ["Core levels of the products of the adsorption of the compounds MCl3 on bare NiSi(010), in the setting Pnma, whose b is the shortest axis, changing the central atom M", "Core levels of the products of the adsorption of InCl3 on bare silicides and aluminides, changing the compound"], "slab": "The slab was cut from the bulk crystal, with 5 atomic layers. The lowest 2 are held at the bulk's places. Here its cell has 40 Ni, 40 Si, In and 3 Cl in all, on 1.13 nm², which makes 0.89 of the added species per nm². This five-layer slab takes a (1×2) distortion of up to 0.5 Å, which is calculated and not a measured one, and an adsorbate can change it. The clean face is metastable, as a rearranged form of a slab of 80 atoms lies about 0.1 eV lower in r²SCAN+rVV10.", "definition": "A binding energy is the energy that takes one electron out of that atom's core shell, with the other electrons relaxed and the nuclei held, as in the main line of an X-ray photoelectron spectrum (XPS). It counts from the Fermi level. For a shift from a gas, the clean face's work function is added. A shift is this line less the other, so that a positive one is a higher binding energy. Its initial-state part is the change in the depth of the shell's Kohn–Sham level without a hole, and its final-state part is the rest, which is negative where the hole is better screened. Satellites, multiplets and vibrations are left out.", "method": "Plane-wave PAW DFT in VASP 6.6.1, in r²SCAN, RPBE and PBEsol, all on that one structure, with a cutoff of 450 eV, real-space projectors, Gaussian smearing of 0.15 eV, a shifted 3×3 mesh, and the Coulomb kernel cut off across the vacuum. The PAW files are Ni, Si_GW, In_d and Cl_GW. Each energy is the difference of two self-consistent total energies, with and without the hole (ΔSCF). The hole is spherical and has no spin, and the rest of the core is frozen. The runs have no spin. The electron goes to the Fermi level. Our own classical correction, for a charge and its mirror image with the calculated dipole, takes out the repulsion of the hole's periodic images. Charges are Bader's, from critic2, and count the hole's own. They're only a rough guide to a shift, since a hole makes its atom's basin swell, and the border between two atoms of one element moves easily. So a species' gain of Bader electrons overstates what the hole draws from the slab, most of all where its atom is bonded to the surface. A bond here is a distance within about 0.4 Å of the sum of two covalent radii.", "scale": "The calculation gives only differences, so each functional is made to match one measured line of each element, which no shift depends on: In 3d5/2 at 443.9 eV from the Fermi level in indium (as given by the X-Ray Data Booklet); Cl 2p3/2 at 207.39 eV in HCl gas (as given by Beach, 1985); Ni 2p3/2 at 852.8 eV from the Fermi level in NiAl (as given by Hsu et al., 1988); Si 2p3/2 at 107.1 eV in SiH4 gas (our estimate from the 107.3 eV that Ozaki et al., 2016 give for Si 2p, which we take for the doublet's centre).", "known_errors": "Our lab check was on faces of metals, clean and with atoms or small molecules. r²SCAN missed 19 measured shifts of the substrate's own top atoms by 0.07 eV on average, or 20% of their mean size (RPBE by 0.06 eV and PBEsol by 0.06 eV), and by 0.1 at most, and had the right sign in 15 of the 15 of 0.2 eV or more. It missed 34 binding energies by 0.20 eV on average, or 0.05% (RPBE by 0.26 eV and PBEsol by 0.27 eV), and by 0.7 at most. In a change of those from one species or surface to another it missed by 0.29 eV, or 23% of the changes' mean size. That met our own marks. It had no case like this one, with such a species on this sort of substrate, so these values' errors may be larger. The scale of In and Ni is set in a metallic crystal, and carries over to other materials less well. On such scales r²SCAN's binding energies of gases were off from measurements by -0.1 to +0.1 eV for Sn, -1.2 to -0.3 eV for Ti, -1.1 to -0.3 eV for Cr, +0.3 to +0.4 eV for Fe and +0.2 to +0.9 eV for Co (at most 0.3%), and no other element was tested. A distance between such a line and another element's has that error too, and shifts between like compounds should be surer. On the molecules by which we chose the PAW files, r²SCAN's shifts differed on average from those of all-electron PySCF, whose whole core relaxes, by 0.04 eV for In (2%; 3 molecules; 0.08 eV in the final-state part alone), 0.09 eV for Cl (3%; 7 molecules; 0.03 eV in the final-state part alone), 0.08 eV for Ni (8%; 3 molecules; 0.23 eV in the final-state part alone) and 0.18 eV for Si (7%; 6 molecules; 0.11 eV in the final-state part alone). In tests on Al, Cu or Ru, a line moved by 0.02 eV on average and 0.07 at most with the holes twice as far apart, at the same coverage (6 holes, in PBEsol); by 0.01 eV on average and 0.02 at most with a finer k-mesh (6 holes, in PBEsol); by 0.04 eV on average and 0.14 at most with a cutoff of 600 eV and exact projectors (6 holes, in r²SCAN). At the top of a tall species the holes' distance moved one by 0.11 eV. No thicker slab of a metal was tested. No shift of a surface species from a free molecule was checked against measurements, and such a one also has the error of the face's vacuum level. The lines are for this coverage, and include the field of the species in the other cells. In three PBEsol tests outside metals, a quarter of the coverage moved a line by 0.14 to 0.37 eV, or 14 to 27% of the species' change to the vacuum level. A line also depends on its structure: bonds 0.02 Å shorter moved one molecule's Hf 4f by 0.22 eV.", "substrate": {"about": "Its own lines are of a hole in a supercell of 96 atoms of the bulk crystal, at the slab's calculated lattice. The scales' crystals have lattices of their own, so even a pure metal's line can differ a little from the one that sets its scale.", "binding_energy_eV": {"Ni 2p3/2": {"r²SCAN": 853.74, "RPBE": 853.68, "PBEsol": 853.66}, "Si 2p3/2": {"r²SCAN": 99.57, "RPBE": 99.68, "PBEsol": 99.77}}, "clean_face's_work_function_eV": {"r²SCAN": 4.72, "RPBE": 4.54, "PBEsol": 4.73}, "work_function_with_the_species_in_r²SCAN_eV": 4.58}, "lines": [{"line": "In 3d5/2", "atom": "In1", "which_is": "In, bonded to Ni of the surface", "atoms_like_it_with_itself": 1, "bond_lengths_ang": {"surface Ni": [2.56]}, "height_over_the_clean_face's_outermost_heavy_atom_ang": 2.3, "binding_energy_eV": {"r²SCAN": 444.35, "RPBE": 444.34, "PBEsol": 444.33}, "shifts": [{"from": "free InCl3's In bonded to 3 Cl", "eV": {"r²SCAN": -4.23, "RPBE": -4.18, "PBEsol": -4.1}, "initial-state_part_in_r²SCAN_eV": -1.22, "final-state_part_in_r²SCAN_eV": -3.01}], "in_r²SCAN": {"bader_charge_without_and_with_the_hole_e": [0.66, 0.8], "species'_gain_of_bader_electrons_with_the_hole": 0.85, "correction_for_the_hole's_images_already_included_eV": 0.0}}, {"line": "Cl 2p3/2", "atom": "Cl2", "which_is": "Cl, bonded to Si of the surface", "atoms_like_it_with_itself": 3, "bond_lengths_ang": {"surface Si": [2.13]}, "height_over_the_clean_face's_outermost_heavy_atom_ang": 2.1, "binding_energy_eV": {"r²SCAN": 198.87, "RPBE": 198.85, "PBEsol": 198.88}, "shifts": [{"from": "free InCl3's Cl bonded to In", "eV": {"r²SCAN": -2.34, "RPBE": -2.44, "PBEsol": -2.35}, "initial-state_part_in_r²SCAN_eV": 0.12, "final-state_part_in_r²SCAN_eV": -2.46}], "in_r²SCAN": {"bader_charge_without_and_with_the_hole_e": [-0.75, -0.1], "species'_gain_of_bader_electrons_with_the_hole": 0.48, "range_of_the_like_atoms'_initial-state_shifts_from_this_one_eV": [-0.29, 0.08], "correction_for_the_hole's_images_already_included_eV": -0.01}}, {"line": "Ni 2p3/2", "atom": "Ni3", "which_is": "surface Ni bonded to 4 Si, and to In of the species", "atoms_like_it_with_itself": 1, "bond_lengths_ang": {"Si": [2.21, 2.25, 2.25, 2.36], "species In": [2.56]}, "height_over_the_clean_face's_outermost_heavy_atom_ang": 0.0, "binding_energy_eV": {"r²SCAN": 853.2, "RPBE": 853.15, "PBEsol": 853.14}, "shifts": [{"from": "the substrate's own line", "eV": {"r²SCAN": -0.54, "RPBE": -0.53, "PBEsol": -0.52}, "initial-state_part_in_r²SCAN_eV": -0.66, "final-state_part_in_r²SCAN_eV": 0.12}], "in_r²SCAN": {"bader_charge_without_and_with_the_hole_e": [-0.63, -0.22], "correction_for_the_hole's_images_already_included_eV": 0.0}}, {"line": "Si 2p3/2", "atom": "Si4", "which_is": "surface Si bonded to 4 Ni and Si, and to Cl of the species", "atoms_like_it_with_itself": 3, "bond_lengths_ang": {"Ni": [2.25, 2.4, 2.43, 2.43], "Si": [2.46], "species Cl": [2.12]}, "height_over_the_clean_face's_outermost_heavy_atom_ang": 0.1, "binding_energy_eV": {"r²SCAN": 99.93, "RPBE": 99.99, "PBEsol": 100.09}, "shifts": [{"from": "the substrate's own line", "eV": {"r²SCAN": 0.37, "RPBE": 0.31, "PBEsol": 0.33}, "initial-state_part_in_r²SCAN_eV": 0.27, "final-state_part_in_r²SCAN_eV": 0.1}], "in_r²SCAN": {"bader_charge_without_and_with_the_hole_e": [0.82, 0.03], "correction_for_the_hole's_images_already_included_eV": 0.0}}], "agreement_of_the_functionals": {"shifts_whose_sign_they_agree_on": 4, "shifts_whose_sign_they_disagree_on": 0, "their_mean_span": "0.08 eV, or 4% of the shifts' mean size"}, "clean_face's_top_atoms'_binding_energies_in_r²SCAN_eV": ["Si bonded to 4 Ni and Si, 0.0 Å deep: 98.99", "Ni bonded to 4 Si, 0.0 Å deep: 852.90", "Si bonded to 5 Ni, 0.0 Å deep: 99.49", "Ni bonded to 5 Si, 0.1 Å deep: 852.82", "Ni bonded to 6 Si, 1.4 Å deep: 853.49", "Si bonded to 6 Ni and Si, 1.7 Å deep: 99.35", "Ni bonded to 6 Si, 2.0 Å deep: 853.55"], "structure": {"about": "In Å, with z along the outward normal. The atoms with lines are numbered, and the rest of the species and the slab's nearest atoms follow.", "cell_ang": [[10.179, 0.0, 0.0], [0.0, 11.095, 0.0], [0.0, 0.0, 19.0]], "atoms": ["In1 0.00 0.00 0.00", "Cl2 0.23 3.00 -0.15", "Ni3 0.72 -0.74 -2.34", "Si4 2.45 0.68 -2.18", "Cl 3.17 1.25 -0.27", "Cl -2.69 1.29 -0.17", "Si -0.16 3.44 -2.20", "Si -2.77 0.72 -2.23", "Si 1.68 -1.75 -4.05", "Si -0.82 0.17 -3.70", "Si -0.02 -2.99 -2.43", "Ni 3.26 -1.56 -2.47", "Ni 3.34 2.34 -3.72", "Ni 0.82 1.76 -3.62", "Si 4.27 0.14 -3.74", "Ni -1.81 -1.49 -2.45", "Ni 0.73 -0.26 -5.52", "Si 2.42 1.24 -5.51", "Ni 5.75 -0.80 -2.34", "Si 4.92 3.46 -2.36", "Ni 0.71 5.66 -2.46", "Ni -1.86 4.91 -2.32"]}, "run_times": ["the ground state of a slab in VASP, in PBEsol and then RPBE and then r²SCAN (84 atoms): 1,785 s on 16 vCPUs (AMD EPYC).", "a core hole of a slab in VASP, in PBEsol and then RPBE and then r²SCAN, 4 runs (84 atoms): 912 to 1,894 s each on 16 vCPUs (AMD EPYC, Intel Xeon)."]}